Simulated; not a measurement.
{"formula": "Sc2Pd3Au3", "space_group": "R32", "property": "Mössbauer parameters", "of": {"nucleus": "197Au"}, "method": {"name": "r²SCAN", "program": "dft", "known_error": "Those of linear gold(I) were 11 to 38% too small, and those of square-planar gold(III) up to 1.9 mm/s off, most of all where the measured one is near zero."}, "notes": ["Spin–orbit coupling is left out, which can move the gradients at and beside Au. In our tests it moved some heavy elements' by next to nothing, and Bi's in Bi₂Se₃ by over half.", "Where the asymmetry is near 1, the signs and Vzz's axis say little.", "The line was fitted to shifts from −1.47 to +2.45 mm/s, so one outside that range may be further off."], "values": {"sites": {"Au": {"isomer_shift_mm_per_s": null, "quadrupole_splitting_mm_per_s": -2.31, "Vzz_1e21_V_per_m2": -19.5, "asymmetry": 0.86, "Vzz_axis": "towards a neighbouring Pd"}}}, "structure": {"cell": {"a": 7.601, "c": 8.316}, "sites": [["Sc", "6c", 0, 0, 0.2329], ["Pd", "9d", 0.2904, 0, 0], ["Au", "9e", 0.7361, 0, 0.5]], "relaxed_in": "r²SCAN", "starting_structure": "a calculated one from the Alexandria database"}, "ground_state": {"method": "r²SCAN", "program": "dft", "energy_above_hull_meV_per_atom": 99, "magnetic_order": "none"}, "notes_on_the_results": {"notes": ["The parameters are for atoms at rest. Velocities are for the γ ray of 77.3 keV. The splitting has the sign of eQVzz, for the ground level's tabulated quadrupole moment Q of +547 mb (Stone, IAEA, INDC(NDS)-0833, 2021).", "At Au the isomer shift comes out as +3.53 mm/s.", "By Löwdin's projections in the DFT code, Au's d orbitals hold 9.67 electrons, and dxy + dx²−y² − (dxz + dyz)/2 − dz² is +0.03, with z along the axis of Vzz. These counts move charge from anions to cations, so they compare only between sites with like neighbours, and to about 0.03 electron. A positive imbalance makes Vzz more positive, but uneven p orbitals, which aren't counted, often outweigh it.", "The isomer shift is against a source in Pt, from the density at the nucleus by a straight line that is fitted to the measured shifts of 12 sites. It misses those by nearly a fifth of their range, so the shift isn't given as a value."]}, "run_times": {"this_property": ["r²SCAN single point with electric field gradients (8 atoms, 3,456 k-points): 1.7 min on 4 vCPUs (Intel Xeon).", "r²SCAN single point with electric field gradients on a coarser k-mesh as a check (8 atoms, 1,458 k-points): 90 s on 4 vCPUs (Intel Xeon).", "r²SCAN single point (8 atoms, 686 k-points): 31 s on 4 vCPUs (Intel Xeon).", "Together these used 15 vCPU-minutes."]}}